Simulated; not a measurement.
{"formula": "HfTe2", "space_group": "P-3m1", "property": "the elastic constants, and the bulk, shear and Young's moduli, in a hybrid", "method": {"name": "small strains in a hybrid, starting from the crystal as relaxed in PBE0", "program": "dft", "run_in": "PBE0", "as_run": ["The DFT code strained the relaxed crystal in PBE0. Its stresses aren't corrected for its coarse k-mesh, since r²SCAN may not hold this insulator's state."], "by_quantity": ["bulk modulus: PBE0, Hill's mean"], "in_general": "The crystal is strained slightly along each independent direction, in the hybrid that relaxed it and its own magnetic order. Each cell's atoms are relaxed on a coarse k-mesh, and r²SCAN's change of stress on a fine one corrects for that, except in a magnetic or correlated insulator, or where a strain nearly closes r²SCAN's gap. The moduli are Hill's means at 0 K. The DFT code relaxes the crystal and each strained cell's atoms, and gives the stresses. Our own scripts combine them and fit the constants."}, "notes": ["The DFT code strained the relaxed crystal in PBE0. Its stresses aren't corrected for its coarse k-mesh, since r²SCAN may not hold this insulator's state."], "caution": "Some of these results are doubtful; see the notes after them.", "structure": {"cell": {"a": 4.002, "c": 7.155}, "sites": [["Hf", "1a", 0, 0, 0], ["Te", "2d", "1/3", "2/3", 0.2429]], "relaxed_in": "PBE0", "starting_structure": "a calculated one from the Materials Project"}, "values": {"bulk_modulus_in_GPa": 15, "shear_modulus_in_GPa": 13, "Young's_modulus_in_GPa": 30}, "notes_on_the_results": {"notes": ["Elastic constants in GPa (atoms relaxed under strains of about 1%, x along a and y in the plane of a and b): C₁₁ = 81.3, C₁₂ = 15.1, C₁₃ = 1.0, C₃₃ = 7.9, C₄₄ = 4.2, C₁₄ = −1.0.", "A polycrystal, by Hill's mean: bulk modulus 14.9 GPa, shear modulus 12.7 GPa, Young's modulus 29.7 GPa, Poisson's ratio 0.17. The crystal is so anisotropic that the mean is only a rough guide, since Reuss's and Voigt's bounds put the bulk modulus between 7.0 and 22.7 GPa and the shear modulus between 6.9 and 18.5 GPa."]}, "run_times": {"this_calculation": ["PBE0 relaxation in a fixed cell for the elastic constants, 5 runs (3 atoms, 288 k-points): from 28 s (4 steps) to 81 s (3 steps) on 16 vCPUs, summing to 4.2 min."]}}